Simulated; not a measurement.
{"formula": "YPSe2S2", "space_group": "P-1", "property": "one free layer's structure and bands, and the energy to peel it off the crystal", "method": {"name": "r²SCAN+rVV10, with HSE06 for the gap that is marked so", "program": "dft", "known_error": "In our tests its exfoliation energies lay within the wide scatter of measurements for three crystals and 35% under the one measurement for a fourth, the gaps of 11 monolayers were on average a fifth narrower than tunnelling spectra give on a substrate (which itself narrows them), and the ionisation energies of three dichalcogenides were within 0.15 eV of the usual values on a substrate, so that with the narrow gaps their affinities came out 0.4 to 0.6 eV too large, while wide-gap BN's ionisation energy was 1.5 eV too small. Those tests were all without HSE06."}, "notes": ["The layer's values leave out spin–orbit coupling.", "The shortest contact between the crystal's layers is S–S.", "The layer was relaxed with about 14 Å of vacuum between its images, keeping its symmetry, and wasn't tested for distortions or unstable vibrations. Its cell is converged to about 0.3% by its stress, with any steps made between relaxations in fixed cells.", "The space group and the ground state are the bulk crystal's, as are the sizes of the errors in the later notes, though their warnings about the method hold for the layer too.", "The remaining notes are on the crystal's structure and ground state.", "The gap in r²SCAN+rVV10 is typically 20 to 30% too narrow, by our tests."], "caution": "Some of these results are doubtful; see the notes after them.", "values": {"exfoliation_energy_meV_per_Å2": 15.2, "exfoliation_energy_meV_per_atom": 55, "layer_band_gap_eV": 2.37, "layer_gap_is_direct": true, "layer_valence_top_at": "Γ", "layer_conduction_bottom_at": "Γ", "layer_band_gap_hse06_eV": 2.96, "layer_ionisation_energy_eV": 6.64, "layer_electron_affinity_eV": 4.27, "layer_magnetic_order": "none", "layer_thickness_between_outermost_nuclei_Å": 5.23, "layer_strain_when_freed_percent": {"least": -1.5, "greatest": 0.0}, "layer_spacing_in_the_crystal_Å": 6.83, "shortest_contact_between_layers_Å": 3.62}, "structure": {"free_layer": {"layer_group_in_its_standard_setting": "p-1", "cell": {"a": 6.46, "b": 6.69, "gamma": 94.34}, "columns": ["element", "x", "y", "height_Å"], "atoms": [["Y", 0.2078, 0.7842, -0.434], ["Y", 0.7922, 0.2158, 0.434], ["P", 0.7065, 0.751, -1.459], ["P", 0.2935, 0.249, 1.459], ["Se", 0.9044, 0.4993, -1.792], ["Se", 0.3776, 0.2316, -0.696], ["Se", 0.6224, 0.7683, 0.696], ["Se", 0.0956, 0.5007, 1.792], ["S", 0.4535, 0.7413, -2.617], ["S", 0.9136, 0.9955, -1.801], ["S", 0.0864, 0.0045, 1.801], ["S", 0.5465, 0.2587, 2.617]], "relaxed_in": "r²SCAN+rVV10"}, "bulk_crystal": {"cell": {"a": 6.524, "b": 6.733, "c": 6.853, "alpha": 86.01, "beta": 87.14, "gamma": 84.84}, "sites": [["Y", "2i", 0.2068, 0.2064, 0.0664], ["P", "2i", 0.3038, 0.7627, 0.795], ["Se", "2i", 0.1081, 0.5202, 0.7451], ["Se", "2i", 0.3777, 0.764, 0.1093], ["S", "2i", 0.1016, 0.0125, 0.7414], ["S", "2i", 0.4393, 0.2474, 0.3778]], "relaxed_in": "r²SCAN+rVV10", "starting_structure": "a calculated one from the Open Quantum Materials Database"}}, "ground_state": {"method": "r²SCAN+rVV10", "program": "dft", "energy_above_hull_meV_per_atom": 4, "magnetic_order": "none"}, "notes_on_the_results": {"notes": ["Where the edges lie is less sure than the gap, since other valleys may come close.", "In HSE06, by the DFT code, at the same positions and without spin–orbit coupling, the layer's gap is 2.96 eV, direct or nearly so. The crystal's gap in HSE06 is 2.61 eV."]}, "run_times": {"this_property": ["r²SCAN+rVV10 single point, 7 runs (12 atoms, 4×4×4 k-mesh): 7 to 11 s each on 16 vCPUs (AMD EPYC), summing to 56 s.", "r²SCAN+rVV10 single point, 2 runs (12 atoms, 16 k-points, cell with vacuum): 18 to 27 s each on 4 vCPUs (AMD EPYC).", "r²SCAN+rVV10 relaxation in a fixed cell, 5 runs (12 atoms, 16 k-points, cell with vacuum): from 11 s (5 steps) to 24 s (6 steps) on 16 vCPUs (AMD EPYC), summing to 76 s.", "r²SCAN+rVV10 single point with band energies, 2 runs (12 atoms, 16 k-points, cell with vacuum): 16 s (bands at 54 k-points) and 19 s (bands at 32 k-points) on 16 vCPUs (AMD EPYC).", "HSE06 single point with band energies (12 atoms, 12 k-points, bands at 1 k-point, cell with vacuum): 20 s on 32 vCPUs (AMD EPYC).", "HSE06 single point with band energies (12 atoms, 36 k-points, bands at 3 k-points): 27 s on 16 vCPUs (AMD EPYC).", "Together these used 65 vCPU-minutes."]}}